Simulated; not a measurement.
{"formula": "RuB", "space_group": "Immm", "property": "Raman spectrum", "method": {"name": "harmonic modes at Γ, from force constants by perturbation theory in r²SCAN", "program": "The DFT code, with our own scripts for the modes and their symmetries", "known_error": "In our tests on 8 metals, half of 23 measured Raman lines were met within 2.1%, but three were 13 to 15% off."}, "notes": ["Only a few kinds of bond are examined in naming a mode's motion, so it may also stretch others.", "The lines' areas aren't calculated.", "The k-points can move a metal's low modes far: in our tests a denser mesh raised one by half in one metal, and made a large imaginary one real in another."], "caution": "Some of these results are doubtful; see the notes after them.", "values": {"lines_allowed_by_symmetry": 6, "strongest_line_cm-1": null, "strongest_line_percent_of_area": null, "strongest_line_efficiency_1e-9_per_cm_per_sr": null, "total_efficiency_1e-9_per_cm_per_sr": null, "lines": [{"frequency_cm-1": 206, "symmetry": "B2g", "kinetic_energy_and_motion": "Ru 100%"}, {"frequency_cm-1": 262, "symmetry": "B3g", "kinetic_energy_and_motion": "Ru 97%"}, {"frequency_cm-1": 292, "symmetry": "Ag", "kinetic_energy_and_motion": "Ru 99%"}, {"frequency_cm-1": 484, "symmetry": "B1g", "kinetic_energy_and_motion": "B 100%; turns B₂ groups"}, {"frequency_cm-1": 556, "symmetry": "B3g", "kinetic_energy_and_motion": "B 97%; turns B₂ groups"}, {"frequency_cm-1": 797, "symmetry": "Ag", "kinetic_energy_and_motion": "B 99%; stretches B–B"}], "optical_modes_by_where_symmetry_allows_them": {"Raman": "2Ag + B1g + B2g + 2B3g", "infrared": "B1u + B2u + B3u"}}, "structure": {"cell": {"a": 2.915, "b": 4.934, "c": 5.702}, "sites": [["Ru", "4i", 0, 0, 0.2527], ["B", "4g", 0, 0.3168, 0]], "relaxed_in": "r²SCAN", "starting_structure": "a calculated one from the Alexandria database"}, "ground_state": {"method": "r²SCAN", "program": "dft", "energy_above_hull_meV_per_atom": 0, "magnetic_order": "none"}, "notes_on_the_results": {"notes": ["In r²SCAN the crystal has no gap, so any laser would be in resonance.", "A separate calculation of its harmonic spectrum, by frozen waves, found no imaginary mode at its own wavevectors."]}, "run_times": {"this_property": ["r²SCAN DFPT Γ-point phonons with their ground state (4 atoms, 5,625 k-points): 7.1 min on 16 vCPUs (Intel Xeon)."]}}